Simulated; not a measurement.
{"formula": "RbNiRhS3", "space_group": "P2_1/m", "property": "altermagnetism and spin splitting", "method": {"name": "r²SCAN", "program": "dft", "known_error": "Its classing of a given order agreed with a second analysis for all 137 antiferromagnets in our tests, so it is as sure as the calculated order and structure."}, "notes": ["These values belong to the calculated collinear order, which may well not be the real one, and another order would have others.", "In the calculated order, spins are opposed in all of the Ni–Ni pairs at 2.72 Å and in none at 3.65 Å. The real crystal's pattern can be another.", "The remaining notes are on the crystal's structure and ground state.", "r²SCAN's large moments can open a gap in a chalcogenide or pnictide of Fe, Co or Ni that is really a metal, as FeSe is, though a real gap may also be over twice as wide.", "r²SCAN can choose the wrong magnetic order, or give one to a crystal that really has none."], "values": {"is_altermagnet": false, "largest_spin_moment_within_a_sphere_μB": 1.04}, "structure": {"cell": {"a": 8.309, "b": 3.646, "c": 9.308, "beta": 115.91}, "sites": [["Rb", "2e", 0.2395, 0.25, 0.2602], ["Ni", "2e", 0.09, 0.25, 0.6158], ["Rh", "2e", 0.6777, 0.25, 0.1525], ["S", "2e", 0.1325, 0.25, 0.8642], ["S", "2e", 0.5184, 0.25, 0.8698], ["S", "2e", 0.7922, 0.25, 0.4461]], "relaxed_in": "r²SCAN", "starting_structure": "a calculated one from the Alexandria database"}, "ground_state": {"method": "r²SCAN", "program": "dft", "energy_above_hull_meV_per_atom": 50, "magnetic_order": "antiferromagnetic"}, "notes_on_the_results": {"notes": ["It isn't an altermagnet, since an inversion takes one spin's atoms to the other's, which makes the two spins' bands the same at every k-point. None of the orders that were searched is one."]}}